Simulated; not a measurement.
{"formula": "Na2NiPtO4", "space_group": "P2/m", "property": "altermagnetism and spin splitting", "method": {"name": "r²SCAN+U (U = 2.4 eV on Ni)", "program": "dft", "known_error": "Its classing of a given order agreed with a second analysis for all 137 antiferromagnets in our tests, so it is as sure as the calculated order and structure."}, "notes": ["These values belong to the calculated collinear order, which may well not be the real one, and another order would have others.", "The values leave out spin–orbit coupling.", "The remaining notes are on the crystal's structure and ground state.", "In our tests on oxides of divalent Mn or Ni, the gap in r²SCAN with a U was mostly too narrow, by up to 1.8 eV.", "r²SCAN+U can choose the wrong magnetic order, or give one to a crystal that really has none."], "structure": {"cell": {"a": 5.363, "b": 3.091, "c": 5.487, "beta": 109.02}, "sites": [["Na", "1a", 0, 0, 0], ["Na", "1e", 0.5, 0.5, 0], ["Ni", "1f", 0, 0.5, 0.5], ["Pt", "1g", 0.5, 0, 0.5], ["O", "2m", 0.2407, 0, 0.7043], ["O", "2n", 0.2776, 0.5, 0.2999]], "relaxed_in": "r²SCAN+U (U = 2.4 eV on Ni)", "starting_structure": "a calculated one from the Alexandria database"}, "values": {"is_altermagnet": false, "largest_spin_moment_within_a_sphere_μB": 1.69}, "ground_state": {"method": "r²SCAN+U", "program": "dft", "energy_above_hull_meV_per_atom": 0, "magnetic_order": "antiferromagnetic"}, "notes_on_the_results": {"notes": ["In the calculated order, spins are parallel out to 3.09 Å, and opposed in all of the Ni–Ni pairs at 5.36 Å and in none at 5.49 Å. The real crystal's pattern can be another.", "It isn't an altermagnet, since a translation takes one spin's atoms to the other's, which makes the two spins' bands the same at every k-point. None of the orders that were searched is one."]}}